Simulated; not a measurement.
{"formula": "ZrFeGa", "space_group": "Imma", "property": "electric field gradients and quadrupole couplings", "method": {"name": "r²SCAN", "program": "dft", "known_error": "In our tests on 74 crystals, none a known magnet or with a U, 83 quadrupole couplings lay typically 10% from the measured ones, but small ones can be far off, and in four salts with nearly degenerate d orbitals Fe's Mössbauer splittings were mostly 1.6 to 3 times too large."}, "notes": ["The gradients are for atoms at rest. Vzz is the tensor's principal value of largest size. A coupling is the size of eQVzz/h, for the isotope's tabulated quadrupole moment Q (Stone, IAEA, INDC(NDS)-0833, 2021).", "The gradients are those of the magnetic state, whose order, uneven filling of the orbitals or slight distortion can give a site a gradient or an asymmetry that the structure's symmetry forbids. Where it makes a site's atoms differ, the largest is given. An NQR line leaves out the hyperfine field of that order, which would split it.", "The remaining notes are on the crystal's structure and ground state.", "r²SCAN puts the magnetic metals Cr, Fe and Co too low in energy beside many of their compounds, so one that has been made can seem unstable, most of all where that element is among its competing phases.", "r²SCAN can give a metal moments that are too large, or that the real one lacks, and can choose the wrong order."], "caution": "Some of these results are doubtful; see the notes after them.", "values": {"sites": {"Zr": {"Vzz_1e21_V_per_m2": 2.32, "asymmetry": 0.8, "isotope": "91Zr", "quadrupole_coupling_size_MHz": 9.85, "highest_NQR_line_MHz": 2.69}, "Fe": {"Vzz_1e21_V_per_m2": -2.63, "asymmetry": 0.15}, "Ga": {"Vzz_1e21_V_per_m2": 6.16, "asymmetry": 0.29, "Vzz_axis": "at 71° to its shortest bond (to Fe)", "isotope": "69Ga", "quadrupole_coupling_size_MHz": 25.5, "highest_NQR_line_MHz": 12.9}}}, "structure": {"cell": {"a": 5.079, "b": 5.23, "c": 7.173}, "sites": [["Zr", "4e", 0, 0.25, 0.6196], ["Fe", "4c", 0.25, 0.25, 0.25], ["Ga", "4a", 0, 0, 0]], "relaxed_in": "r²SCAN", "starting_structure": "a calculated one from the Alexandria database"}, "ground_state": {"method": "r²SCAN", "program": "dft", "energy_above_hull_meV_per_atom": 68, "magnetic_order": "ferrimagnetic"}, "notes_on_the_results": {"notes": ["By Löwdin's projections, Ga's p orbital along the axis of Vzz holds 0.76 electrons, and the two across it 0.98 each on average. These counts move charge from anions to cations, so they compare only between sites with like neighbours, and to about 0.03 electron. In our tests such counts followed large changes of a gradient, but not always those of about 10%.", "At Zr and Fe, a coarser mesh of k-points may change the gradient by up to a quarter, or by 0.04 × 10²¹ V/m² where it is small."]}, "run_times": {"this_property": ["r²SCAN single point with electric field gradients, 2 runs (6 atoms, spin-polarised): 36 s (1,944 k-points) and 70 s (16×16×16 k-mesh) on 16 vCPUs (AMD EPYC).", "r²SCAN single point (6 atoms, 1,024 k-points, spin-polarised): 26 s on 16 vCPUs (AMD EPYC).", "Together these used 35 vCPU-minutes."]}}